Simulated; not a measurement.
{"formula": "Sc2ZrIr", "space_group": "Pnma", "property": "Bader charges", "method": {"name": "r²SCAN, with Bader's analysis of the density", "program": "our DFT code", "known_error": "In our tests on over 100 crystals, our DFT code's and VASP's mean charges of an element differed by 0.01 e in the median, and by about 0.3 e at most, in perchlorates, where our DFT code's match a calculation with all the electrons."}, "notes": ["A Bader charge is not an oxidation state: in a salt it's usually smaller, and in an alloy it also counts how the atoms share the space.", "Our own script averages the atoms' charges, and gives any maximum of the density on a bond between two like atoms of a non-metal or metalloid to those atoms.", "Electrons between the atoms, as in an electride, count as an atom's unless the density has a maximum there.", "The values leave out spin–orbit coupling."], "values": {"mean_charges_e": {"Sc": 1.37, "Zr": 0.52, "Ir": -3.25}, "mean_basin_volumes_Å3": {"Sc": 13.2, "Zr": 24.2, "Ir": 36.0}}, "structure": {"cell": {"a": 6.649, "b": 8.769, "c": 5.944}, "sites": [["Sc", "8d", 0.1785, 0.059, 0.1767], ["Zr", "4c", 0.0275, 0.25, 0.6134], ["Ir", "4c", 0.3888, 0.25, 0.4633]], "relaxed_in": "r²SCAN", "starting_structure": "a calculated one from the Alexandria database"}, "ground_state": {"method": "r²SCAN", "program": "our DFT code", "energy_above_hull_meV_per_atom": 78, "magnetic_order": "none"}, "run_times": {"this_property": ["Our DFT code, r²SCAN single point with Bader charges (16 atoms, 240 k-points): 24 s on 16 vCPUs (Intel Xeon)."]}}